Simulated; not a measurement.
{"formula": "Na2ThNpN4", "space_group": "P2/m", "property": "Bader charges", "method": {"name": "r²SCAN, with Bader's analysis of the density", "program": "our DFT code", "known_error": "In our tests on over 100 crystals, our DFT code's and VASP's mean charges of an element differed by 0.01 e in the median, and by about 0.3 e at most, in perchlorates, where our DFT code's match a calculation with all the electrons."}, "notes": ["A Bader charge is not an oxidation state: in a salt it's usually smaller, and in an alloy it also counts how the atoms share the space.", "Our own script averages the atoms' charges, and gives any maximum of the density on a bond between two like atoms of a non-metal or metalloid to those atoms.", "The values leave out spin–orbit coupling.", "The remaining notes are on the crystal's structure and ground state.", "A partly filled 5f shell has several states in r²SCAN, and a calculation can end in one that is up to 0.1 eV per atom above the lowest, with another gap and another ranking of the magnetic orders.", "The ground state's moments on neptunium are the spins alone, without the orbital moments that spin–orbit coupling brings. The real moments on neptunium, and their order, may be quite different, or they may vanish.", "r²SCAN puts the filled 5f levels of neptunium too high and the empty ones too low, so the real gap may be much wider than r²SCAN's.", "With spin–orbit coupling a gap in r²SCAN is usually too narrow, so it needn't be nearer the real one than the gap without.", "r²SCAN can choose the wrong magnetic order, or give one to a crystal that really has none."], "structure": {"cell": {"a": 5.996, "b": 3.593, "c": 6.169, "beta": 110.19}, "sites": [["Na", "1a", 0, 0, 0], ["Na", "1f", 0, 0.5, 0.5], ["Th", "1e", 0.5, 0.5, 0], ["Np", "1g", 0.5, 0, 0.5], ["N", "2m", 0.3185, 0, 0.7335], ["N", "2n", 0.3108, 0.5, 0.288]], "relaxed_in": "r²SCAN", "starting_structure": "a calculated one from the Alexandria database"}, "values": {"mean_charges_e": {"Na": 0.84, "Th": 2.36, "Np": 2.29, "N": -1.58}, "mean_basin_volumes_Å3": {"Na": 9.3, "Th": 19.7, "Np": 15.9, "N": 17.7}}, "ground_state": {"method": "r²SCAN", "program": "our DFT code", "energy_above_hull_meV_per_atom": 15, "magnetic_order": "antiferromagnetic"}, "run_times": {"this_property": ["Our DFT code, r²SCAN single point with Bader charges (16 atoms, 160 k-points, spin-polarised): 22 s on 16 vCPUs (Intel Xeon)."]}}